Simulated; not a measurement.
{"material": "amorphous Ga₂O₃ on Si₃Ge", "family": "amorphous insulators on silicon, germanium and other cubic channels", "design": {"channel": "Si3Ge", "host": "Ga", "guest": null, "share": 0.2, "nitrogen": 0}, "what": "one periodic stack of amorphous Ga₂O₃ and Si₃Ge(001), with two interfaces", "formula": "Ga56Ge24O100Si64", "method": "A stack is periodic, with two abrupt interfaces on Si₃Ge(001), and has no native oxide, interlayer, hydrogen or fixed charge. The insulator has just enough extra anions to take the electrons of the faces' cut bonds. The channel is an unstrained, ordered cell of eight atoms, and not a random alloy. The insulator was melted and quenched between the faces by the learned potential PET-MAD, with every mass set to 25 u, under restraints that keep the channel whole, its back bonds free of anions, the anions apart and the film unpolarised. Then r²SCAN relaxed it for up to about eight steps at one k-point, with the channel's inner planes held, and lined up the two sides by the potentials at their atoms. The insulator's edges are medians over 6 cells of the glass alone, which PET-MAD quenched and r²SCAN relaxed. They are from PBE0 with 1/ε∞ of exact exchange, in one snapshot of PET-MAD's zero-point and 300 K vibrations. The channel's edges are HSE06's at r²SCAN's lattice, with the valence edge raised as spin–orbit coupling raises r²SCAN's. The code is our DFT code, but for the channel's lattice and spin–orbit shift and the glass's ε∞, which are VASP's.", "check_against_measurements": {"summary": "This method failed its check, against internal photoemission from one group on 12 channels and photoemission from seven groups on silicon. Between channels, a change in the insulator's conduction edge over the channel's valence edge was 0.68 eV off (root mean square), where 0.5 was allowed and predicting no change gives 0.70. A change of insulator was 0.69 eV off for electrons, against 0.64, and 0.87 for holes, against 0.92. Without silica, both were about twice as far off as predicting no change. Against internal photoemission, the conduction edges of insulators other than silica lay 0.5 eV too low on silicon, on average, and 0.5 eV too high on germanium. Barriers for holes were 0.7 eV too high on average, and Al₂O₃'s and HfO₂'s on silicon 0.9 to 2.3 eV too high. Nine of the alloy channels weren't compared, SiGe among them. The channel's gap, which the barrier for electrons subtracts, is unchecked, as are the density, the permittivity and the bonds.", "properties": {}}, "caveats": ["The potential feels no long-range field, and it sets where the ions near the interface end up, and so the interface's dipole. Melting eight pairs again in r²SCAN moved their mean barriers by up to 0.7 eV, and the standard errors leave that out.", "A stack has a gap if r²SCAN gives it over 0.3 eV at its one k-point. The others are averaged in, and the mean is unsound if they are the majority.", "By our own rule, a cell is partly crystallised if its cations' strongest Bragg peak is over half a perfect crystal's. Glassy ones have 0.15 to 0.4 of it, and some lie between.", "The hybrid's gaps of these glasses can miss those of real films by about 2 eV either way. Silica's is 9.9 eV against a measured 8.9 (Afanas'ev and Stesmans, 2000)."], "this_stack": {"electron_barrier_ev": null, "hole_barrier_ev": null, "r2scan_gap_at_one_k_point_ev": 0.091}, "mean_of_all_stacks": {"electron_barrier_ev": null, "hole_barrier_ev": null, "percent_with_a_gap": 10.0}, "partly_crystallised": false, "strongest_bragg_peak_of_the_cations": 0.203, "mean_atom_of_the_channel_faces": {"bonds_to_insulator_anions": 2.0, "bonds_to_insulator_cations": 0.0, "bonds_along_the_face": 0.0, "share_with_under_four_bonds": 0.0}, "largest_force_left_ev_angstrom": 0.07, "quench_ps": 14.4, "structure_from_learned_potential": {"lattice_angstrom": [[10.99, 0.0, 0.0], [0.0, 10.99, 0.0], [0.0, 0.0, 33.033]], "sites_fractional": [["Si", 0.0342, 0.0158, 0.419], ["Si", 0.2295, 0.2251, 0.411], ["Si", 0.0295, 0.5087, 0.4194], ["Si", 0.2455, 0.7066, 0.4218], ["Si", 0.5218, 0.0138, 0.415], ["Si", 0.7324, 0.2208, 0.417], ["Si", 0.538, 0.5078, 0.419], ["Si", 0.7242, 0.7316, 0.4189], ["Ge", 0.1198, 0.3697, 0.3728], ["Si", 0.3766, 0.1186, 0.3741], ["Ge", 0.1371, 0.863, 0.38], ["Si", 0.3831, 0.6103, 0.3775], ["Ge", 0.6336, 0.3672, 0.3752], ["Si", 0.8838, 0.1193, 0.3777], ["Ge", 0.6217, 0.8668, 0.3739], ["Si", 0.8829, 0.6276, 0.3809], ["Si", 0.9937, 0.2464, 0.3325], ["Ge", 0.2506, 0.9935, 0.3332], ["Si", 0.0009, 0.7507, 0.3357], ["Ge", 0.2524, 0.4967, 0.3329], ["Si", 0.4987, 0.2493, 0.3334], ["Ge", 0.7537, 0.9985, 0.3338], ["Si", 0.4944, 0.7436, 0.3334], ["Ge", 0.7574, 0.5042, 0.3348], ["Si", 0.1236, 0.1264, 0.2911], ["Si", 0.3764, 0.3736, 0.2911], ["Si", 0.1236, 0.6264, 0.2911], ["Si", 0.3764, 0.8736, 0.2911], ["Si", 0.6236, 0.1264, 0.2911], ["Si", 0.8764, 0.3736, 0.2911], ["Si", 0.6236, 0.6264, 0.2911], ["Si", 0.8764, 0.8736, 0.2911], ["Si", 0.9986, 0.0014, 0.2504], ["Si", 0.2514, 0.2486, 0.2504], ["Si", 0.9986, 0.5014, 0.2504], ["Si", 0.2514, 0.7486, 0.2504], ["Si", 0.4986, 0.0014, 0.2504], ["Si", 0.7514, 0.2486, 0.2504], ["Si", 0.4986, 0.5014, 0.2504], ["Si", 0.7514, 0.7486, 0.2504], ["Ge", 0.1236, 0.3736, 0.2089], ["Si", 0.3764, 0.1264, 0.2089], ["Ge", 0.1236, 0.8736, 0.2089], ["Si", 0.3764, 0.6264, 0.2089], ["Ge", 0.6236, 0.3736, 0.2089], ["Si", 0.8764, 0.1264, 0.2089], ["Ge", 0.6236, 0.8736, 0.2089], ["Si", 0.8764, 0.6264, 0.2089], ["Si", 0.9986, 0.2486, 0.1664], ["Ge", 0.2514, 0.0014, 0.1664], ["Si", 0.9986, 0.7486, 0.1664], ["Ge", 0.2514, 0.5014, 0.1664], ["Si", 0.4986, 0.2486, 0.1664], ["Ge", 0.7514, 0.0014, 0.1664], ["Si", 0.4986, 0.7486, 0.1664], ["Ge", 0.7514, 0.5014, 0.1664], ["Si", 0.1236, 0.1264, 0.1248], ["Si", 0.3764, 0.3736, 0.1248], ["Si", 0.1236, 0.6264, 0.1248], ["Si", 0.3764, 0.8736, 0.1248], ["Si", 0.6236, 0.1264, 0.1248], ["Si", 0.8764, 0.3736, 0.1248], ["Si", 0.6236, 0.6264, 0.1248], ["Si", 0.8764, 0.8736, 0.1248], ["Si", 0.995, 0.0001, 0.0836], ["Si", 0.2506, 0.2533, 0.085], ["Si", 0.9991, 0.4971, 0.085], ["Si", 0.2491, 0.7484, 0.0822], ["Si", 0.5036, 0.9999, 0.0838], ["Si", 0.759, 0.2454, 0.0842], ["Si", 0.4979, 0.5057, 0.0808], ["Si", 0.7464, 0.7533, 0.0818], ["Ge", 0.1185, 0.3676, 0.0425], ["Si", 0.383, 0.1348, 0.0461], ["Ge", 0.1062, 0.8639, 0.0415], ["Si", 0.3773, 0.6387, 0.0357], ["Ge", 0.6292, 0.366, 0.0445], ["Si", 0.8875, 0.1309, 0.0397], ["Ge", 0.6228, 0.8812, 0.0358], ["Si", 0.8776, 0.6234, 0.0452], ["Si", 0.0399, 0.2177, 0.9949], ["Ge", 0.2411, 0.0102, 0.0116], ["Si", 0.004, 0.7147, 0.9971], ["Ge", 0.2235, 0.5136, 0.0005], ["Si", 0.5237, 0.2318, 0.0017], ["Ge", 0.7448, 0.0336, 0.9932], ["Si", 0.453, 0.8136, 0.9934], ["Ge", 0.745, 0.5067, 0.0026], ["Ga", 0.6256, 0.9148, 0.4907], ["O", 0.9048, 0.243, 0.7056], ["Ga", 0.0743, 0.2884, 0.7057], ["Ga", 0.6696, 0.9947, 0.8246], ["O", 0.5048, 0.7938, 0.9459], ["Ga", 0.0573, 0.614, 0.8585], ["O", 0.5134, 0.53, 0.7537], ["O", 0.7258, 0.6501, 0.5846], ["O", 0.9814, 0.4283, 0.4563], ["Ga", 0.1751, 0.5019, 0.7769], ["O", 0.627, 0.6109, 0.9894], ["Ga", 0.8097, 0.1547, 0.6668], ["Ga", 0.1087, 0.9979, 0.7483], ["O", 0.1158, 0.6274, 0.9839], ["Ga", 0.3413, 0.1539, 0.8669], ["O", 0.2347, 0.8917, 0.7357], ["O", 0.6101, 0.8931, 0.6315], ["O", 0.3078, 0.3046, 0.7162], ["O", 0.6772, 0.3454, 0.7273], ["O", 0.6325, 0.5451, 0.6577], ["O", 0.3972, 0.2761, 0.5276], ["O", 0.8316, 0.3411, 0.7896], ["O", 0.1759, 0.6464, 0.6249], ["Ga", 0.3675, 0.6549, 0.5071], ["O", 0.3348, 0.7746, 0.6649], ["Ga", 0.3763, 0.3911, 0.9319], ["O", 0.7923, 0.5187, 0.5144], ["O", 0.1502, 0.1444, 0.6842], ["Ga", 0.8353, 0.0958, 0.8969], ["O", 0.0956, 0.4028, 0.6611], ["Ga", 0.322, 0.1471, 0.6934], ["O", 0.3769, 0.0941, 0.7429], ["Ga", 0.6448, 0.953, 0.7313], ["O", 0.0377, 0.5591, 0.8037], ["O", 0.5691, 0.9539, 0.7821], ["Ga", 0.1141, 0.0754, 0.8269], ["Ga", 0.4685, 0.8946, 0.8977], ["O", 0.7693, 0.8251, 0.7317], ["Ga", 0.9108, 0.3765, 0.9197], ["O", 0.3566, 0.7786, 0.8768], ["Ga", 0.6627, 0.4505, 0.7723], ["O", 0.5325, 0.6177, 0.5229], ["O", 0.8614, 0.7814, 0.6531], ["Ga", 0.442, 0.3737, 0.8323], ["O", 0.1443, 0.1167, 0.9839], ["Ga", 0.7575, 0.7306, 0.7767], ["Ga", 0.3658, 0.3717, 0.4865], ["O", 0.9792, 0.2721, 0.9551], ["Ga", 0.7849, 0.2163, 0.7477], ["Ga", 0.8765, 0.6336, 0.5512], ["Ga", 0.3472, 0.6104, 0.8794], ["O", 0.6956, 0.6458, 0.903], ["Ga", 0.3411, 0.3094, 0.5769], ["O", 0.3729, 0.772, 0.7907], ["O", 0.6153, 0.3687, 0.8196], ["O", 0.057, 0.7283, 0.6958], ["Ga", 0.5718, 0.6345, 0.9391], ["O", 0.4355, 0.5525, 0.923], ["O", 0.7482, 0.129, 0.7926], ["O", 0.0277, 0.9605, 0.7958], ["O", 0.256, 0.5938, 0.7362], ["O", 0.9205, 0.7427, 0.9582], ["O", 0.7264, 0.0841, 0.7094], ["O", 0.3031, 0.3044, 0.4428], ["Ga", 0.3726, 0.4644, 0.7264], ["Ga", 0.7124, 0.7495, 0.8587], ["Ga", 0.3024, 0.2214, 0.7732], ["O", 0.6544, 0.3173, 0.5366], ["Ga", 0.6134, 0.2561, 0.5892], ["Ga", 0.0333, 0.7418, 0.6363], ["O", 0.9616, 0.5198, 0.8946], ["O", 0.7425, 0.125, 0.5738], ["O", 0.4431, 0.5448, 0.8381], ["O", 0.4073, 0.0423, 0.8999], ["Ga", 0.3603, 0.0593, 0.6017], ["O", 0.3259, 0.7385, 0.4616], ["O", 0.4598, 0.6601, 0.6026], ["O", 0.9854, 0.9526, 0.4597], ["O", 0.8161, 0.4839, 0.9533], ["Ga", 0.5805, 0.7152, 0.568], ["O", 0.2347, 0.4305, 0.9553], ["Ga", 0.7548, 0.1888, 0.5113], ["O", 0.8862, 0.7287, 0.869], ["O", 0.0618, 0.4074, 0.7457], ["O", 0.8494, 0.5051, 0.6709], ["O", 0.6911, 0.1099, 0.865], ["O", 0.2774, 0.9828, 0.8151], ["Ga", 0.4615, 0.8907, 0.6598], ["Ga", 0.2233, 0.492, 0.6413], ["Ga", 0.9555, 0.8712, 0.8412], ["O", 0.8984, 0.3599, 0.5957], ["O", 0.9134, 0.2438, 0.5263], ["O", 0.2576, 0.1846, 0.5996], ["O", 0.4088, 0.2106, 0.8166], ["O", 0.6331, 0.6179, 0.4309], ["O", 0.9085, 0.787, 0.5336], ["Ga", 0.3945, 0.9338, 0.7636], ["O", 0.2065, 0.548, 0.8641], ["O", 0.9305, 0.1105, 0.63], ["Ga", 0.3043, 0.7507, 0.6061], ["Ga", 0.1786, 0.5479, 0.5476], ["O", 0.4896, 0.3701, 0.6029], ["Ga", 0.4778, 0.645, 0.7953], ["O", 0.5031, 0.8834, 0.7144], ["Ga", 0.7399, 0.2525, 0.8347], ["O", 0.0178, 0.5273, 0.5362], ["Ga", 0.7782, 0.6394, 0.6387], ["O", 0.7601, 0.2711, 0.462], ["O", 0.1779, 0.1769, 0.8622], ["O", 0.7955, 0.5684, 0.7626], ["Ga", 0.2261, 0.7458, 0.7074], ["Ga", 0.928, 0.4665, 0.7744], ["O", 0.5163, 0.4462, 0.4657], ["Ga", 0.8608, 0.6354, 0.9206], ["O", 0.6033, 0.8694, 0.5446], ["O", 0.1023, 0.8929, 0.6266], ["O", 0.1335, 0.6108, 0.4321], ["O", 0.6382, 0.6767, 0.8111], ["O", 0.2822, 0.5078, 0.5035], ["O", 0.2413, 0.4432, 0.5875], ["O", 0.3453, 0.9112, 0.9837], ["O", 0.7943, 0.8579, 0.8148], ["O", 0.4728, 0.3197, 0.9681], ["O", 0.3694, 0.4951, 0.6684], ["Ga", 0.876, 0.8868, 0.4929], ["Ga", 0.4914, 0.5183, 0.6301], ["O", 0.8082, 0.0198, 0.9449], ["O", 0.6167, 0.1319, 0.9836], ["Ga", 0.6247, 0.9873, 0.5867], ["O", 0.6088, 0.8786, 0.8669], ["O", 0.8433, 0.2693, 0.883], ["O", 0.498, 0.9553, 0.4598], ["O", 0.7414, 0.8075, 0.4629], ["O", 0.7568, 0.0194, 0.4988], ["O", 0.1047, 0.7771, 0.8449], ["O", 0.1341, 0.1234, 0.4298], ["O", 0.5152, 0.1149, 0.584], ["O", 0.6267, 0.1172, 0.422], ["O", 0.3078, 0.4022, 0.7853], ["Ga", 0.2622, 0.8276, 0.8325], ["Ga", 0.7133, 0.4066, 0.6767], ["Ga", 0.6299, 0.4714, 0.5112], ["O", 0.3775, 0.8973, 0.5952], ["Ga", 0.9612, 0.4567, 0.6323], ["Ga", 0.8957, 0.2037, 0.5825], ["O", 0.3943, 0.3168, 0.8836], ["O", 0.3991, 0.0535, 0.6573], ["O", 0.2646, 0.6955, 0.5508], ["O", 0.7019, 0.2683, 0.6428], ["Ga", 0.9157, 0.8265, 0.7034], ["O", 0.9899, 0.9773, 0.7063], ["Ga", 0.0604, 0.0249, 0.6552], ["O", 0.957, 0.0186, 0.8679], ["O", 0.9453, 0.6133, 0.6077], ["O", 0.1416, 0.1556, 0.7701], ["Ga", 0.926, 0.4089, 0.5076]]}, "structure_after_r2scan": {"lattice_angstrom": [[10.99, 0.0, 0.0], [0.0, 10.99, 0.0], [0.0, 0.0, 33.033]], "sites_fractional": [["Si", 0.0305, 0.0197, 0.4188], ["Si", 0.2268, 0.2269, 0.4111], ["Si", 0.0251, 0.5133, 0.4188], ["Si", 0.2408, 0.7104, 0.4207], ["Si", 0.5203, 0.0176, 0.415], ["Si", 0.7295, 0.2248, 0.4168], ["Si", 0.5335, 0.5136, 0.4186], ["Si", 0.7211, 0.735, 0.4189], ["Ge", 0.1168, 0.3719, 0.3731], ["Si", 0.375, 0.1212, 0.3746], ["Ge", 0.1334, 0.8664, 0.3802], ["Si", 0.3798, 0.6139, 0.3775], ["Ge", 0.6293, 0.3704, 0.3755], ["Si", 0.8815, 0.1226, 0.3781], ["Ge", 0.6189, 0.8696, 0.3739], ["Si", 0.8801, 0.631, 0.3811], ["Si", 0.9933, 0.2466, 0.3323], ["Ge", 0.2507, 0.9948, 0.3333], ["Si", 0.0002, 0.751, 0.3354], ["Ge", 0.2518, 0.4969, 0.3327], ["Si", 0.4977, 0.2491, 0.3332], ["Ge", 0.7537, 0.9999, 0.3337], ["Si", 0.4941, 0.7439, 0.333], ["Ge", 0.7564, 0.5055, 0.3347], ["Si", 0.1236, 0.1264, 0.2911], ["Si", 0.3764, 0.3736, 0.2911], ["Si", 0.1236, 0.6264, 0.2911], ["Si", 0.3764, 0.8736, 0.2911], ["Si", 0.6236, 0.1264, 0.2911], ["Si", 0.8764, 0.3736, 0.2911], ["Si", 0.6236, 0.6264, 0.2911], ["Si", 0.8764, 0.8736, 0.2911], ["Si", 0.9986, 0.0014, 0.2504], ["Si", 0.2514, 0.2486, 0.2504], ["Si", 0.9986, 0.5014, 0.2504], ["Si", 0.2514, 0.7486, 0.2504], ["Si", 0.4986, 0.0014, 0.2504], ["Si", 0.7514, 0.2486, 0.2504], ["Si", 0.4986, 0.5014, 0.2504], ["Si", 0.7514, 0.7486, 0.2504], ["Ge", 0.1236, 0.3736, 0.2089], ["Si", 0.3764, 0.1264, 0.2089], ["Ge", 0.1236, 0.8736, 0.2089], ["Si", 0.3764, 0.6264, 0.2089], ["Ge", 0.6236, 0.3736, 0.2089], ["Si", 0.8764, 0.1264, 0.2089], ["Ge", 0.6236, 0.8736, 0.2089], ["Si", 0.8764, 0.6264, 0.2089], ["Si", 0.9986, 0.2486, 0.1664], ["Ge", 0.2514, 0.0014, 0.1664], ["Si", 0.9986, 0.7486, 0.1664], ["Ge", 0.2514, 0.5014, 0.1664], ["Si", 0.4986, 0.2486, 0.1664], ["Ge", 0.7514, 0.0014, 0.1664], ["Si", 0.4986, 0.7486, 0.1664], ["Ge", 0.7514, 0.5014, 0.1664], ["Si", 0.1236, 0.1264, 0.1248], ["Si", 0.3764, 0.3736, 0.1248], ["Si", 0.1236, 0.6264, 0.1248], ["Si", 0.3764, 0.8736, 0.1248], ["Si", 0.6236, 0.1264, 0.1248], ["Si", 0.8764, 0.3736, 0.1248], ["Si", 0.6236, 0.6264, 0.1248], ["Si", 0.8764, 0.8736, 0.1248], ["Si", 0.9941, 0.0009, 0.0836], ["Si", 0.2496, 0.2549, 0.0848], ["Si", 0.9984, 0.4972, 0.0846], ["Si", 0.2476, 0.7494, 0.0818], ["Si", 0.5028, 0.0014, 0.0835], ["Si", 0.7572, 0.2478, 0.0842], ["Si", 0.4969, 0.5079, 0.0806], ["Si", 0.7441, 0.755, 0.0819], ["Ge", 0.1202, 0.3706, 0.041], ["Si", 0.3816, 0.1367, 0.0459], ["Ge", 0.1063, 0.8673, 0.0411], ["Si", 0.3754, 0.6405, 0.0347], ["Ge", 0.627, 0.3682, 0.0439], ["Si", 0.886, 0.1331, 0.0398], ["Ge", 0.6217, 0.8833, 0.0346], ["Si", 0.8755, 0.6257, 0.0455], ["Si", 0.0371, 0.2198, 0.9955], ["Ge", 0.2406, 0.0136, 0.0115], ["Si", 0.0016, 0.7195, 0.9984], ["Ge", 0.2218, 0.5191, 0.9989], ["Si", 0.5201, 0.2345, 0.0018], ["Ge", 0.7418, 0.0397, 0.994], ["Si", 0.4504, 0.8149, 0.994], ["Ge", 0.7435, 0.51, 0.0028], ["Ga", 0.6214, 0.921, 0.4909], ["O", 0.9034, 0.2594, 0.7063], ["Ga", 0.0781, 0.3082, 0.7086], ["Ga", 0.6669, 0.0097, 0.8262], ["O", 0.5007, 0.7943, 0.9456], ["Ga", 0.0425, 0.6358, 0.8569], ["O", 0.5035, 0.5374, 0.7528], ["O", 0.7172, 0.6589, 0.5852], ["O", 0.9779, 0.4343, 0.4567], ["Ga", 0.1719, 0.526, 0.7872], ["O", 0.6221, 0.6069, 0.9873], ["Ga", 0.8039, 0.1732, 0.6679], ["Ga", 0.0991, 0.0122, 0.7486], ["O", 0.1092, 0.6292, 0.9835], ["Ga", 0.3342, 0.1483, 0.8621], ["O", 0.2252, 0.906, 0.7379], ["O", 0.5976, 0.9067, 0.633], ["O", 0.2749, 0.319, 0.7142], ["O", 0.6729, 0.3541, 0.7279], ["O", 0.6221, 0.5565, 0.6584], ["O", 0.3869, 0.2878, 0.5292], ["O", 0.831, 0.3557, 0.7899], ["O", 0.1674, 0.6613, 0.6259], ["Ga", 0.3583, 0.663, 0.5067], ["O", 0.3257, 0.7885, 0.6669], ["Ga", 0.3723, 0.3914, 0.9309], ["O", 0.7834, 0.5257, 0.515], ["O", 0.1361, 0.1526, 0.685], ["Ga", 0.827, 0.116, 0.8994], ["O", 0.0857, 0.4187, 0.6623], ["Ga", 0.3057, 0.1599, 0.6929], ["O", 0.36, 0.1124, 0.7428], ["Ga", 0.6396, 0.9711, 0.7325], ["O", 0.0154, 0.5889, 0.8025], ["O", 0.5657, 0.9786, 0.7833], ["Ga", 0.0724, 0.1038, 0.8287], ["Ga", 0.4612, 0.8968, 0.8991], ["O", 0.7607, 0.8405, 0.7334], ["Ga", 0.9185, 0.3885, 0.9208], ["O", 0.3529, 0.779, 0.876], ["Ga", 0.6527, 0.4607, 0.7713], ["O", 0.523, 0.6251, 0.5235], ["O", 0.8504, 0.7906, 0.6546], ["Ga", 0.4425, 0.3752, 0.8324], ["O", 0.1424, 0.1199, 0.9837], ["Ga", 0.7487, 0.7425, 0.7774], ["Ga", 0.3581, 0.3787, 0.4865], ["O", 0.9776, 0.2734, 0.9544], ["Ga", 0.7871, 0.2295, 0.7486], ["Ga", 0.8682, 0.6405, 0.5516], ["Ga", 0.3414, 0.6104, 0.8755], ["O", 0.6943, 0.6549, 0.9028], ["Ga", 0.3308, 0.3226, 0.5782], ["O", 0.3695, 0.7824, 0.7901], ["O", 0.613, 0.3753, 0.8188], ["O", 0.0488, 0.7408, 0.6969], ["Ga", 0.5658, 0.6354, 0.9378], ["O", 0.4325, 0.5525, 0.9185], ["O", 0.7588, 0.1395, 0.7942], ["O", 0.0233, 0.9716, 0.797], ["O", 0.2456, 0.6102, 0.7409], ["O", 0.9176, 0.7522, 0.9594], ["O", 0.7231, 0.1, 0.7105], ["O", 0.2963, 0.3062, 0.4441], ["Ga", 0.3511, 0.4767, 0.7285], ["Ga", 0.7066, 0.762, 0.8598], ["Ga", 0.2846, 0.2333, 0.7749], ["O", 0.6443, 0.3256, 0.5367], ["Ga", 0.6021, 0.2666, 0.5893], ["Ga", 0.0233, 0.753, 0.6373], ["O", 0.9694, 0.5349, 0.896], ["O", 0.731, 0.1346, 0.5748], ["O", 0.4403, 0.5467, 0.8356], ["O", 0.3941, 0.0427, 0.8983], ["Ga", 0.3494, 0.0705, 0.6023], ["O", 0.3173, 0.7454, 0.4614], ["O", 0.4515, 0.6723, 0.604], ["O", 0.9821, 0.9589, 0.4604], ["O", 0.8182, 0.4913, 0.9527], ["Ga", 0.5717, 0.7229, 0.568], ["O", 0.2305, 0.445, 0.9512], ["Ga", 0.7468, 0.1964, 0.511], ["O", 0.8856, 0.7413, 0.87], ["O", 0.061, 0.4251, 0.7496], ["O", 0.8388, 0.5161, 0.6717], ["O", 0.6867, 0.1281, 0.8657], ["O", 0.2961, 0.9943, 0.8156], ["Ga", 0.4514, 0.9049, 0.6622], ["Ga", 0.2126, 0.5065, 0.642], ["Ga", 0.951, 0.8849, 0.8422], ["O", 0.8835, 0.3693, 0.598], ["O", 0.9032, 0.2538, 0.5275], ["O", 0.2487, 0.1977, 0.6013], ["O", 0.404, 0.2176, 0.8144], ["O", 0.6305, 0.6214, 0.4319], ["O", 0.8992, 0.7929, 0.5337], ["Ga", 0.3892, 0.9534, 0.7662], ["O", 0.2007, 0.5707, 0.8473], ["O", 0.9183, 0.1214, 0.6304], ["Ga", 0.2961, 0.7621, 0.6065], ["Ga", 0.17, 0.557, 0.5471], ["O", 0.4794, 0.3819, 0.6044], ["Ga", 0.4709, 0.6537, 0.7941], ["O", 0.4953, 0.9044, 0.7165], ["Ga", 0.7437, 0.2668, 0.8346], ["O", 0.0085, 0.5338, 0.5371], ["Ga", 0.7682, 0.6496, 0.6394], ["O", 0.7543, 0.2784, 0.4622], ["O", 0.173, 0.1909, 0.8577], ["O", 0.7818, 0.5807, 0.762], ["Ga", 0.2178, 0.759, 0.7102], ["Ga", 0.9208, 0.4848, 0.7723], ["O", 0.5086, 0.453, 0.4658], ["Ga", 0.8586, 0.6438, 0.9225], ["O", 0.5955, 0.8782, 0.5456], ["O", 0.0869, 0.9051, 0.6272], ["O", 0.1306, 0.6135, 0.4318], ["O", 0.6288, 0.6923, 0.8116], ["O", 0.2741, 0.5149, 0.5038], ["O", 0.2308, 0.4557, 0.5885], ["O", 0.345, 0.9141, 0.983], ["O", 0.7889, 0.8687, 0.8165], ["O", 0.4662, 0.321, 0.9677], ["O", 0.3571, 0.5081, 0.6702], ["Ga", 0.8708, 0.8933, 0.4927], ["Ga", 0.4797, 0.5304, 0.6318], ["O", 0.806, 0.0284, 0.9447], ["O", 0.6149, 0.1376, 0.9824], ["Ga", 0.6147, 0.9976, 0.5875], ["O", 0.6049, 0.8924, 0.8685], ["O", 0.8468, 0.2849, 0.8827], ["O", 0.4937, 0.9595, 0.4601], ["O", 0.7374, 0.8133, 0.463], ["O", 0.7517, 0.026, 0.5003], ["O", 0.1027, 0.7981, 0.8477], ["O", 0.1316, 0.1255, 0.43], ["O", 0.5047, 0.1251, 0.5851], ["O", 0.6263, 0.1191, 0.4237], ["O", 0.2999, 0.4099, 0.7843], ["Ga", 0.2616, 0.8411, 0.8326], ["Ga", 0.7023, 0.418, 0.6772], ["Ga", 0.621, 0.4792, 0.5106], ["O", 0.3636, 0.9092, 0.5951], ["Ga", 0.9509, 0.4671, 0.6334], ["Ga", 0.8836, 0.2145, 0.583], ["O", 0.3856, 0.3181, 0.882], ["O", 0.3871, 0.0659, 0.658], ["O", 0.2574, 0.7032, 0.5511], ["O", 0.6895, 0.2795, 0.6438], ["Ga", 0.9061, 0.837, 0.7044], ["O", 0.9791, 0.9877, 0.7075], ["Ga", 0.0466, 0.0368, 0.656], ["O", 0.9455, 0.0404, 0.866], ["O", 0.9365, 0.6237, 0.6086], ["O", 0.1231, 0.17, 0.7713], ["Ga", 0.9172, 0.4171, 0.5069]]}, "definitions": "The barrier for holes is the channel's valence edge less the insulator's, and that for electrons is the insulator's conduction edge less the channel's. By our own rule, the glass's valence edge passes over one filled level for every 20 anions, which in oxides usually puts it 0.2 to 0.7 eV under the highest, and with nitrogen can put it further. Its conduction edge passes over up to as many empty levels that are spread over fewer than ten atoms.", "notes_on_the_results": {"why_null": "Most of this design's stacks have no gap, so charge can cross their interfaces and pin the line-up. The mean barriers are left null, as are those of each stack with no gap."}, "run_times": ["r²SCAN and HSE06 on the channel's crystal in our DFT code (8 atoms): 120 s on 16 vCPUs (Intel Xeon).", "melt, quench and vibrations of the glass with PET-MAD, 6 runs (125 atoms): 2,142 to 2,286 s each on 4 vCPUs (AMD EPYC).", "r²SCAN relaxation of the glass in our DFT code, 6 runs (125 atoms): 135 to 645 s each on 16 vCPUs (AMD EPYC, Intel Xeon).", "levels of the glass in our DFT code, once with HSE06 and twice with dielectric-dependent PBE0, 6 runs (125 atoms): 434 to 827 s each on 16 vCPUs (AMD EPYC).", "melt and quench of the insulator on the channel with PET-MAD, 10 runs (244 atoms): 717 to 1,401 s each on 16 vCPUs (AMD EPYC, Intel Xeon).", "r²SCAN relaxation of the stack in our DFT code, 10 runs (244 atoms): 132 to 414 s each on 16 vCPUs (AMD EPYC, Intel Xeon)."]}